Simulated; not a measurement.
{"formula": "InP", "space_group": "F-43m", "property": "the gap and the moments in a hybrid functional", "method": {"name": "a hybrid functional, starting from the crystal as relaxed in r²SCAN+rVV10", "program": "dft", "settings": {"hybrid": "r2SCAN0"}, "run_in": "r²SCAN0", "as_run": ["The DFT code calculated the crystal as relaxed in r²SCAN+rVV10, with no atom moved, in r²SCAN0, which has 25% exact exchange at every range, with the rest of exchange and correlation from r²SCAN."], "in_general": "Bands and any moments are made self-consistent in the hybrid from the ground state's magnetic order, with atoms held and without spin–orbit coupling. The less a crystal screens, the more exact exchange it needs. In our tests against 125 nonmagnetic solids' measured gaps, HSE06 was mostly nearer where PBE0 gave under 5 eV, which averaged 0.5 too wide. PBE0 was nearer above. Beyond 6.5 eV both fell short. The DFT code gives the levels and the moments, and our own scripts find the band edges among them."}, "notes": ["The DFT code calculated the crystal as relaxed in r²SCAN+rVV10, with no atom moved, in r²SCAN0, which has 25% exact exchange at every range, with the rest of exchange and correlation from r²SCAN."], "structure": {"cell": {"a": 5.886}, "sites": [["In", "4a", 0, 0, 0], ["P", "4c", 0.25, 0.25, 0.25]], "relaxed_in": "r²SCAN+rVV10", "starting_structure": "a measured one from the Crystallography Open Database"}, "values": {"band_gap_by_r²SCAN0_in_eV": 2.27}, "notes_on_the_results": {"notes": ["Band gap (r²SCAN0): 2.27 eV, direct, at Γ. r²SCAN+rVV10's own gap is 1.06 eV, and direct."]}, "run_times": {"this_calculation": ["r²SCAN0 single point with band energies (2 atoms, 7×7×7 k-mesh, bands at 2 k-points): 8 s on 16 vCPUs (Intel Xeon)."]}}